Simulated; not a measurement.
{"formula": "Zr3Rh2IrAl3", "space_group": "P-62m", "property": "plasma frequency and Fermi velocity", "method": {"name": "r²SCAN", "program": "The DFT code and BoltzTraP2 26.3.1", "known_error": "In our tests on 28 metals, its plasma frequencies missed the measured ones by 13% in the median and were mostly too high, most of all in the magnets Fe and FeSn, at 1.7 and 2.6 times the measured."}, "notes": ["BoltzTraP2 interpolated the bands from 273 irreducible k-points. The sums over the Fermi surface are at 300 K, without spin–orbit coupling. The plasma frequency is Drude's, unscreened. All electrons are taken to have one mean free path λ, which isn't calculated. Correlations that make electrons heavier are left out."], "values": {"plasma_frequency_eV": 3.61, "rms_fermi_velocity_1e5_m_per_s": 3.72, "resistivity_times_mean_free_path_1e-16_ohm_m2": 15.3, "lowest_plasma_frequency_eV": 2.75, "highest_plasma_frequency_eV": 4.9, "resistivity_times_mean_free_path_along_best_axis_1e-16_ohm_m2": 9.17, "resistivity_times_mean_free_path_along_worst_axis_1e-16_ohm_m2": 22.8}, "structure": {"cell": {"a": 7.046, "c": 3.612}, "sites": [["Zr", "3f", 0.4069, 0, 0], ["Rh", "2d", "1/3", "2/3", 0.5], ["Ir", "1a", 0, 0, 0], ["Al", "3g", 0.7463, 0, 0.5]], "relaxed_in": "r²SCAN", "starting_structure": "a calculated one from the Open Quantum Materials Database"}, "ground_state": {"method": "r²SCAN", "program": "dft", "energy_above_hull_meV_per_atom": 28, "magnetic_order": "none"}, "notes_on_the_results": {"notes": ["The plasma frequency is 2.75 eV in the ab plane and 4.90 along c, with a root mean square of 3.61. On their own k-mesh, these sums have 0.62 states per eV and atom at the Fermi level.", "The resistivity times λ is 22.8 × 10⁻¹⁶ Ω m² in the ab plane and 9.17 along c, with a harmonic mean of 15.3."]}, "run_times": {"this_property": ["r²SCAN single point with band energies (9 atoms, 396 k-points, bands at 56 k-points): 16 s on 4 vCPUs (AMD EPYC).", "r²SCAN single point with band energies, 4 runs (9 atoms, 396 k-points): from 9 s (bands at 140 k-points) to 15 s (bands at 320 k-points) on 16 vCPUs (AMD EPYC), summing to 49 s.", "BoltzTraP2, band interpolation and Boltzmann transport, 3 runs (9 atoms, 6 bands): from 4 s (56 irreducible k-points) to 5 s (273 irreducible k-points) on 4 vCPUs (AMD EPYC), summing to 13 s.", "Together these used 15 vCPU-minutes."]}}